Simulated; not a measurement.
{"material": "amorphous La₅₄Ta₄₆ oxide", "family": "optical oxide films and glasses", "design": {"base": "La", "second": "Ta", "second_percent": 46, "third": null, "third_percent": 0, "fourth": null, "fourth_percent": 0}, "nominal_atomic_percent": {"La": 18.24, "O": 66.22, "Ta": 15.54}, "method": "One cell of this glass, which learned potentials quenched from the melt and DFT then relaxed. One cell's values scatter about the glass's. Springs kept the hot anions from pairing. So fast a quench leaves more disorder than a real glass has, and the composition may really crystallise or unmix. VASP then calculated the cells in r²SCAN+rVV10 at one k-point, without spin. A cell counts as relaxed if no force is over 0.15 eV/Å. A learned potential proposes how the ions follow a strain or a field, and directions in which it slides are pinned. That can leave one cell's modulus a fifth too high. The moduli are Voigt's averages, an upper bound. Neighbours are counted within 1.32 times the cation's usual distance to its three nearest anions, and their means are over the cations. The mean bond length averages each kind of bond's median. The formation energy is from the elements' crystals and molecules, whose runs had their own cutoff and k-meshes, with no correction. The electrons' responses are plain r²SCAN's. The spectrum is of independent electrons on a finer mesh, with the empty bands raised by HSE06's shift. Tauc's line is fitted where α is 30,000 to 200,000 per cm, and no gap is given where it ends well below the cells' lowest transitions. The index is at 633 nm, from ε∞ in a finite field, with that spectrum's dispersion.", "check_against_measurements": {"summary": "Against measurements on dense films and bulk glasses of oxides and oxynitrides, this method's mean error, and its root-mean-square error in a change, were: density 1% low and 5% (45 cases); Young's modulus 18% low and 21% (29 cases); index 1% high and 3% (34 cases); dielectric constant κ 3% low and 37% (76 cases); Tauc gap 13% low and 23% (31 cases, and 1 with no value). Over amorphous materials of all sorts, they were 1% high and 2% for 50 bond lengths, and 1% high and 13% for 53 coordination numbers. No formation energy or thermal conductivity was compared.", "properties": {"density": {"bar": "met", "least_change_taken_as_resolved": "12%"}, "Young's modulus": {"bar": "missed, with an error in a change of 21% (23% among films), against a bar of 11% and 64% for predicting no change", "least_change_taken_as_resolved": "26%"}, "refractive index": {"bar": "missed, with an error in a change of 4.1% among films, against a bar of 3.5% and 19% for predicting no change", "least_change_taken_as_resolved": "7%"}, "dielectric constant κ": {"bar": "missed, with an error in a change of 37% (45% among films), against a bar of 15% and 90% for predicting no change", "least_change_taken_as_resolved": "57%"}, "Tauc gap": {"bar": "missed, with an error in a change of 23%, against a bar of 9% and 39% for predicting no change", "least_change_taken_as_resolved": "26%"}, "mean bond length": {"bar": "missed, with an error in a change of 2.7% among films, against a bar of 2% and 22% for predicting no change", "least_change_taken_as_resolved": "4%"}, "mean coordination number": {"bar": "missed, with an error in a change of 13% (15% among films), against a bar of 10% and 69% for predicting no change", "least_change_taken_as_resolved": "17%"}}}, "known_limit": "In the comparison with measurements, five of nine films with much La or Zr had a calculated κ of 1.6 to 1.8 times the measured one, though two of LaLuO₃ had a third too little. So a rise in κ that comes from adding either may not be real.", "atoms_in_the_cell": {"La": 19, "O": 66, "Ta": 15}, "density_g_per_cm3": 7.319, "youngs_modulus_gpa": 94.642, "mean_coordination": 6.735, "mean_bond_length_angstrom": 2.298, "formation_energy_ev_per_atom": -3.511, "bulk_modulus_gpa": 91.181, "shear_modulus_gpa": 35.66, "failures": [], "structure_from_the_learned_potential": {"cubic_cell_side_angstrom": 11.41, "positions_angstrom": {"La": [[1.013, 11.141, 11.166], [2.199, 1.222, 7.98], [5.469, 7.816, 5.421], [7.213, 1.256, 9.011], [9.714, 6.812, 5.293], [4.326, 9.273, 8.976], [8.916, 2.844, 4.765], [7.336, 3.452, 1.158], [0.447, 3.59, 10.345], [10.717, 9.456, 8.377], [3.439, 3.115, 1.378], [6.232, 11.01, 2.89], [7.75, 9.609, 10.908], [9.765, 6.384, 10.888], [10.984, 10.704, 4.818], [2.743, 9.365, 2.903], [5.253, 3.656, 4.612], [2.262, 5.639, 3.43], [4.858, 6.544, 0.383]], "O": [[10.083, 4.519, 6.267], [5.717, 6.417, 7.5], [3.165, 10.932, 10.108], [1.118, 9.266, 1.178], [8.901, 2.87, 8.242], [10.613, 5.18, 8.975], [9.914, 10.811, 10.94], [4.233, 5.597, 9.477], [4.12, 5.551, 5.589], [4.465, 10.332, 1.379], [4.383, 5.004, 2.514], [8.499, 10.766, 8.222], [9.252, 2.088, 2.332], [2.759, 7.17, 1.641], [3.471, 7.795, 7.179], [0.123, 2.327, 3.685], [9.508, 9.26, 6.151], [1.835, 0.078, 3.652], [3.362, 1.556, 5.791], [6.272, 8.376, 1.938], [8.829, 8.109, 9.325], [6.4, 3.54, 8.737], [6.327, 0.21, 6.869], [10.463, 10.677, 2.222], [7.206, 6.692, 4.106], [5.861, 10.78, 10.305], [9.948, 4.19, 0.507], [2.784, 1.007, 0.741], [3.946, 3.748, 7.709], [11.166, 1.723, 0.583], [5.431, 1.507, 1.193], [4.408, 10.118, 4.641], [10.04, 4.589, 3.315], [0.586, 11.399, 8.906], [7.214, 3.842, 6.151], [1.151, 5.774, 10.82], [0.287, 8.377, 10.251], [2.782, 3.225, 10.296], [0.323, 8.722, 3.69], [1.987, 5.916, 7.574], [8.286, 6.285, 7.099], [0.763, 1.128, 6.003], [7.52, 5.931, 1.204], [4.891, 1.716, 9.876], [7.769, 5.597, 9.462], [2.816, 3.153, 3.786], [1.049, 9.344, 6.418], [5.589, 1.222, 4.454], [7.935, 11.001, 1.426], [9.012, 8.224, 0.965], [3.747, 10.914, 7.351], [9.305, 8.098, 3.356], [6.76, 8.794, 7.327], [1.142, 4.015, 1.646], [8.287, 1.684, 11.166], [0.914, 3.454, 7.931], [2.752, 7.726, 4.632], [11.254, 7.187, 7.223], [11.32, 7.053, 1.335], [8.852, 0.375, 5.4], [6.977, 9.687, 4.846], [0.806, 6.017, 5.325], [7.121, 3.403, 3.374], [3.183, 7.941, 10.595], [5.247, 4.142, 11.371], [6.168, 7.864, 10.01]], "Ta": [[1.744, 1.708, 4.489], [7.713, 7.343, 2.414], [3.914, 5.659, 7.521], [9.449, 0.672, 0.88], [7.287, 7.276, 8.498], [0.128, 5.063, 7.357], [1.526, 7.483, 0.006], [7.943, 10.393, 6.367], [7.923, 4.355, 7.839], [4.701, 0.152, 5.818], [10.797, 3.432, 2.084], [10.732, 8.74, 2.084], [4.555, 3.602, 9.638], [1.698, 7.599, 6.281], [4.445, 0.266, 0.024]]}}, "structure_relaxed_by_dft": {"cubic_cell_side_angstrom": 11.329, "positions_angstrom": {"La": [[1.017, 11.063, 11.113], [2.269, 1.245, 7.966], [5.418, 7.757, 5.322], [7.193, 1.259, 8.94], [9.64, 6.762, 5.2], [4.33, 9.177, 8.904], [8.85, 2.786, 4.749], [7.267, 3.433, 1.154], [0.386, 3.487, 10.214], [10.658, 9.479, 8.326], [3.411, 3.091, 1.346], [6.17, 10.92, 2.851], [7.755, 9.562, 10.762], [9.679, 6.324, 10.798], [10.909, 10.638, 4.776], [2.735, 9.287, 2.855], [5.235, 3.648, 4.629], [2.242, 5.583, 3.417], [4.842, 6.49, 0.419]], "O": [[9.943, 4.436, 6.234], [5.657, 6.428, 7.417], [3.143, 10.843, 10.009], [1.085, 9.165, 1.173], [8.947, 2.738, 8.246], [10.344, 5.059, 8.822], [9.876, 10.737, 10.868], [4.22, 5.56, 9.399], [4.064, 5.546, 5.515], [4.448, 10.214, 1.325], [4.38, 4.981, 2.493], [8.456, 10.678, 8.199], [9.176, 2.091, 2.331], [2.712, 7.082, 1.6], [3.425, 7.759, 7.126], [0.105, 2.348, 3.678], [9.45, 9.192, 6.111], [1.81, 0.076, 3.601], [3.366, 1.554, 5.751], [6.053, 8.237, 2.18], [8.802, 8.049, 9.213], [6.444, 3.528, 8.724], [6.305, 0.25, 6.824], [10.413, 10.613, 2.237], [7.2, 6.558, 4.15], [5.852, 10.698, 10.205], [9.829, 4.157, 0.493], [2.783, 0.992, 0.746], [3.982, 3.714, 7.6], [11.105, 1.732, 0.607], [5.42, 1.489, 1.175], [4.364, 10.04, 4.561], [9.998, 4.66, 3.294], [0.568, 0.165, 8.902], [7.215, 3.75, 6.208], [0.976, 5.743, 10.633], [0.338, 8.422, 10.147], [2.759, 3.188, 10.156], [0.263, 8.575, 3.702], [1.957, 5.902, 7.542], [8.248, 6.247, 7.027], [0.762, 1.115, 5.977], [7.367, 5.902, 1.184], [4.848, 1.681, 9.772], [7.719, 5.552, 9.401], [2.816, 3.145, 3.76], [1.036, 9.32, 6.398], [5.575, 1.215, 4.397], [7.899, 10.88, 1.425], [8.889, 8.144, 0.978], [3.741, 10.799, 7.284], [9.15, 8.118, 3.356], [6.699, 8.769, 7.283], [1.143, 4.028, 1.616], [8.221, 1.654, 11.099], [0.931, 3.455, 7.84], [2.704, 7.68, 4.584], [11.165, 7.147, 7.19], [11.21, 6.989, 1.308], [8.806, 0.376, 5.363], [6.916, 9.632, 4.812], [0.772, 5.916, 5.322], [7.086, 3.426, 3.38], [3.157, 7.843, 10.49], [5.2, 4.107, 11.299], [6.163, 7.805, 9.965]], "Ta": [[1.736, 1.7, 4.469], [7.596, 7.275, 2.446], [3.878, 5.634, 7.462], [9.391, 0.673, 0.908], [7.24, 7.206, 8.419], [0.107, 5.041, 7.273], [1.494, 7.413, 11.304], [7.883, 10.306, 6.341], [8.083, 4.301, 7.817], [4.687, 0.142, 5.761], [10.723, 3.457, 2.082], [10.611, 8.665, 2.078], [4.589, 3.58, 9.529], [1.666, 7.566, 6.244], [4.436, 0.261, 11.316]]}}, "run_times": ["melt and quench on the learned potential PET-MAD-S 1.6 (with VASP's single points, to correct its pressure), 6 runs (100 to 101 atoms): 8,736 to 13,187 s each on 4 vCPUs (AMD EPYC).", "r²SCAN+rVV10 relaxation in VASP, 6 runs (100 to 101 atoms): 707 to 5,110 s each on 16 vCPUs (AMD EPYC, Intel Xeon).", "r²SCAN response to a field in VASP, 4 runs (100 to 101 atoms): 2,186 to 6,195 s each on 16 vCPUs (AMD EPYC, Intel Xeon).", "r²SCAN+rVV10 force constants in VASP, 4 runs (100 to 101 atoms): 1,415 to 3,190 s each on 16 vCPUs (AMD EPYC).", "r²SCAN+rVV10 elastic constants in VASP, 6 runs (100 to 101 atoms): 1,741 to 4,252 s each on 16 vCPUs (AMD EPYC).", "HSE06 levels in VASP, 4 runs (100 to 101 atoms): 539 to 683 s each on 16 vCPUs (AMD EPYC).", "r²SCAN optical spectrum in VASP, 4 runs (100 to 101 atoms): 830 to 1,655 s each on 16 vCPUs (AMD EPYC)."]}